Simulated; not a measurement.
{"formula": "Sr2YCu2AlO7", "space_group": "Ima2", "property": "magnetic ordering temperature, exchange couplings and magnons", "method": {"name": "r²SCAN linear response, with a classical Monte Carlo", "program": "The DFT code and UppASD 6.0.2"}, "notes": ["These values belong to the calculated collinear order, which may well not be the real one, and another order would have others.", "The spins are turned slightly, with all the electrons free to relax, and the energy is mapped on E = −Σ J e·e over pairs of unit vectors, so a positive J favours parallel spins.", "The response leaves out the U with which the crystal was relaxed.", "The Curie–Weiss temperature is much rougher than an ordering temperature, and can have the wrong sign where couplings compete.", "A coupling's neighbours are the number of such pairs that an atom of its first site has, on average.", "With the same couplings, quantum spins S would have mean-field and Curie–Weiss temperatures (S + 1)/S times as large as these classical ones.", "The remaining notes are on the crystal's structure and ground state.", "In our tests on ten oxides and oxychlorides of divalent Cu, the gap in r²SCAN with a U missed measured ones by 0.4 eV on average, and was from 1.0 too narrow to 0.4 too wide.", "r²SCAN+U can choose the wrong magnetic order, or give one to a crystal that really has none."], "caution": "Some of these results are doubtful; see the notes after them.", "structure": {"cell": {"a": 22.457, "b": 5.501, "c": 5.376}, "sites": [["Sr", "8c", 0.1527, 0.0174, 0], ["Y", "4a", 0, 0, 0.0026], ["Cu", "8c", 0.0745, -0.0005, 0.5037], ["Al", "4b", 0.25, 0.5743, 0.9675], ["O", "4b", 0.25, 0.6495, 0.6431], ["O", "8c", 0.0625, 0.2432, 0.2474], ["O", "8c", 0.066, 0.7436, 0.2603], ["O", "8c", 0.1799, 0.0524, 0.5245]], "relaxed_in": "r²SCAN+U (U = 3 eV on Cu)", "starting_structure": "a calculated one from the Materials Project"}, "values": {"neel_temperature_K": 224, "mean_field_temperature_K": 387, "curie_weiss_temperature_K": -333, "model_keeps_the_order": true, "magnon_bandwidth_meV": 410, "fastest_magnon_speed_km_per_s": 130, "mean_spins_with_what_they_induce_μB": {"Cu": 0.66}, "chief_couplings": [{"pair": "Cu–Cu", "distance_Å": 3.34, "neighbours": 1, "spins": "opposed", "J_meV": -2.6}, {"pair": "Cu–Cu", "distance_Å": 3.85, "neighbours": 4, "spins": "opposed", "J_meV": -20.2}, {"pair": "Cu–Cu", "distance_Å": 5.1, "neighbours": 4, "spins": "parallel", "J_meV": 0.5}, {"pair": "Cu–Cu", "distance_Å": 5.38, "neighbours": 2, "spins": "parallel", "J_meV": 4.2}, {"pair": "Cu–Cu", "distance_Å": 5.5, "neighbours": 2, "spins": "parallel", "J_meV": 5.6}, {"pair": "Cu–Cu", "distance_Å": 7.69, "neighbours": 4, "spins": "parallel", "J_meV": -4.4}, {"pair": "Cu–Cu", "distance_Å": 10.75, "neighbours": 2, "spins": "parallel", "J_meV": 1.5}, {"pair": "Cu–Cu", "distance_Å": 11.01, "neighbours": 2, "spins": "parallel", "J_meV": 1.4}, {"pair": "Cu–Cu", "distance_Å": 11.01, "neighbours": 4, "spins": "parallel", "J_meV": 0.0}]}, "ground_state": {"method": "r²SCAN+U", "program": "dft", "energy_above_hull_meV_per_atom": 6, "magnetic_order": "antiferromagnetic"}, "notes_on_the_results": {"notes": ["In this calculation it is an insulator.", "All of one atom's couplings add up to: Cu +100 meV. In such a sum each counts as positive where it favours this order. The model fades them out between 7 and 14 Å, and each sum is of the faded ones, though the chief couplings are given whole. In the model, parallel spins lie 93 meV per spin above this order, with the structure held.", "This order isn't quite stable in the model, but cooling it in UppASD finds nothing that is lower by a thousandth of its energy.", "In one direction its order has next to no stiffness, since its layers or chains are hardly coupled or since couplings cancel, and a lone layer or chain of such spins never quite orders. So the Monte Carlo's figure is only an estimate: the temperature at which the order spreads across the finite sample that was simulated, or across one of its layers. Whether and where the real crystal orders would depend on its anisotropy and on quantum fluctuations, which are left out.", "The magnons are from linear spin-wave theory without anisotropy. The long waves' speed in the slowest direction couldn't be settled.", "The response is on a k-mesh of 72 points, with a smearing of 0.05 eV.", "On Cu, r²SCAN's magnons are probably too high, as Sr₂CuO₂Cl₂'s are by nearly half."]}, "run_times": {"this_property": ["r²SCAN single point (26 atoms, 48 k-points, spin-polarised, light settings): 35 s on 16 vCPUs (AMD EPYC).", "r²SCAN single point with exchange couplings (26 atoms, 72 k-points, spin-polarised): 2.2 min on 16 vCPUs (Intel Xeon).", "UppASD, classical Heisenberg Monte Carlo temperature scan with the model's ground state and spin waves (4 spins and 264 couplings per cell, supercells of some thousands of spins): 4.3 min on 2 vCPUs (AMD EPYC).", "Together these used 53 vCPU-minutes."]}}